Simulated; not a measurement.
{"formula": "BaLa2ZnO5", "space_group": "I4/mcm", "property": "relaxed structure and ground state", "method": {"name": "B3LYP", "program": "dft", "in_general": "The crystal is relaxed with density functional theory in a plane-wave PAW code, using B3LYP, a hybrid functional that was fitted to molecules, with a fifth of exact exchange, with spin. DFT starts from a learned potential's guess (PET-MAD or PET-OMat) where that lies near the starting structure, and from the starting structure too where the guess goes far. A few collinear magnetic orders are tried wherever a moment survives, and the relaxation keeps the starting symmetry unless such an order lowers it. All this is at 0 K, for perfectly ordered crystals, without zero-point energy, spin–orbit coupling, a Hubbard U or long-range dispersion forces. Here r²SCAN relaxes each crystal first and searches its magnetic orders. B3LYP then relaxes it again on a coarser k-mesh, and its energy is corrected to the usual mesh by the change that r²SCAN shows between the two. In HSE06, where we tested it, that leaves an error of about 2 meV per atom in an insulator, and up to 20 in a metal. Where both functionals give a crystal no moments and a gap of over 0.15 eV, and r²SCAN shows that the coarser mesh displaces its structure, that is corrected in the same way."}, "structure": {"cell": {"a": 6.983, "c": 11.725}, "sites": [["Ba", "4a", 0, 0, 0.25], ["La", "8h", 0.177, 0.677, 0], ["Zn", "4b", 0, 0.5, 0.25], ["O", "4c", 0, 0, 0], ["O", "16l", 0.1443, 0.6443, 0.3668]], "relaxed_in": "B3LYP", "starting_structure": "a measured one from the Crystallography Open Database", "before_relaxation": {"space_group": "I4/mcm", "cell": {"a": 6.91, "c": 11.598}, "sites": [["Ba", "4a", 0, 0, 0.25], ["La", "8h", 0.1737, 0.6737, 0], ["Zn", "4b", 0, 0.5, 0.25], ["O", "4c", 0, 0, 0], ["O", "16l", 0.1452, 0.6452, 0.3643]]}}, "values": {"volume_Å3_per_atom": 15.88, "density_g_per_cm3": 6.51, "formation_energy_eV_per_atom": -3.047, "band_gap_eV": 5.14, "least_direct_gap_eV": 5.36, "magnetic_order": "none"}, "measured": ["Measured at an unlisted temperature: a = 6.910 Å and c = 11.598 Å (Kaduk et al., Journal of Research of the National Institute of Standards and Technology, 1999; COD 6000290). The relaxed volume is 3.2% larger. In the measured cell, the relaxed fractional coordinates put every atom within 0.04 Å of its measured place."], "notes_on_the_results": {"notes": ["Relaxed BaLa₂ZnO₅: space group I4/mcm, 18 atoms in the primitive cell, 15.88 Å³ per atom, 6.51 g/cm³", "Neighbours: Ba has 10 O (2 at 2.93 and 8 at 3.01 Å). La has 8 O (2 at 2.36, 2 at 2.57 and 4 at 2.74 Å). Zn has 4 O at 1.98 Å [ZnO₄ tetrahedron, angles 92 to 119°]. O1 has 4 La at 2.57 Å and 2 Ba at 2.93 Å. O2 has 1 Zn at 1.98 Å, 3 La (1 at 2.36 and 2 at 2.74 Å) and 2 Ba at 3.01 Å. The shortest La–Zn distance is 3.41 Å, Ba–Zn 3.49 Å, La–La 3.50 Å and Ba–La 3.90 Å.", "Formation energy: −3.047 eV per atom, from bcc Ba (space group Im-3m), double hcp La (space group P6_3/mmc), hcp Zn (space group P6_3/mmc) and O₂ molecules.", "Magnetism: no moments.", "r²SCAN had relaxed the crystal to 15.35 Å³ per atom.", "Band gap (B3LYP): 5.14 eV, indirect, from Γ to the zone-boundary point k = (0, 0, 1). The least direct gap is 5.36 eV, at the zone-boundary point k = (0, 0, 1). On this structure r²SCAN's gap is 3.65 eV, and its least direct gap is 3.91 eV. Here k is in the reciprocal axes of the conventional cell."]}, "run_times": {"this_calculation": ["r²SCAN single point, 4 runs (18 atoms): from 5 s (16 k-points) to 13 s (128 k-points) on 4 vCPUs (Intel Xeon), summing to 40 s.", "r²SCAN relaxation (18 atoms, 32 k-points, 5 steps): 13 s on 4 vCPUs (Intel Xeon).", "B3LYP relaxation (18 atoms, 16 k-points, 5 steps): 66 s on 16 vCPUs (Intel Xeon).", "r²SCAN single point with band energies (18 atoms, 32 k-points, bands at 42 k-points): 24 s on 16 vCPUs (Intel Xeon).", "r²SCAN single point with band energies, 2 runs (18 atoms, 32 k-points): 8 s (bands at 12 k-points) and 8 s (bands at 10 k-points) on 4 vCPUs (Intel Xeon).", "B3LYP single point with band energies (18 atoms, 16 k-points, bands at 2 k-points): 18 s on 16 vCPUs (Intel Xeon).", "Together these used 33 vCPU-minutes."]}}